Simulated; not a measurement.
{"formula": "CdSe", "space_group": "P6_3mc", "property": "the gap in a hybrid made for molecules, with unscreened exchange at long range", "method": {"name": "a long-range corrected hybrid, starting from the crystal as relaxed in r²SCAN+rVV10", "program": "dft", "settings": {"hybrid": "LC-wPBE"}, "run_in": "LC-ωPBE", "as_run": ["The DFT code calculated the crystal as relaxed in r²SCAN+rVV10, with no atom moved, in LC-ωPBE, which has no exact exchange at short range and 100% at long range, on PBE."], "in_general": "CAM-B3LYP (Yanai et al., 2004) and LC-ωPBE (Vydrov and Scuseria, 2006) lack a crystal's screening. Spin–orbit coupling and zero-point motion are left out. Allowing for those, in our tests CAM-B3LYP's gaps were 1 to 3 eV too wide in semiconductors and main-group oxides, and LC-ωPBE's 4 to 5, reaching 5 and 7 with partly filled d shells. CAM-B3LYP was within about 1 eV in alkali halides and alkaline-earth fluorides. The DFT code gives the levels and the moments. Our own scripts find the band edges, taking levels between the k-mesh's points from a like hybrid of shorter range."}, "notes": ["The DFT code calculated the crystal as relaxed in r²SCAN+rVV10, with no atom moved, in LC-ωPBE, which has no exact exchange at short range and 100% at long range, on PBE."], "structure": {"cell": {"a": 4.317, "c": 7.041}, "sites": [["Cd", "2b", "1/3", "2/3", 0], ["Se", "2b", "1/3", "2/3", 0.3759]], "relaxed_in": "r²SCAN+rVV10", "starting_structure": "a measured one from the Crystallography Open Database"}, "values": {"band_gap_by_LC-ωPBE_in_eV": 6.06}, "notes_on_the_results": {"notes": ["Band gap (LC-ωPBE): 6.06 eV, direct, at Γ. r²SCAN+rVV10's own gap is 1.09 eV, and direct."]}, "run_times": {"this_calculation": ["LC-ωPBE single point (4 atoms, 196 k-points): 21 s on 16 vCPUs (Intel Xeon)."]}}